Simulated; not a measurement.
{"formula": "MoS2", "space_group": "P6_3/mmc", "property": "point defect", "of": {"defect": "interstitial O"}, "method": {"name": "r²SCAN+rVV10 supercell at one k-point, searched from several starting structures in PBEsol, corrected for its size, and set against HSE06's band edges, with the energies of the states that are stable or nearly so from a larger supercell of 114 atoms", "program": "VASP 6.6.1, with our DFT code for the band edges and the permittivity, and pydefect 0.10.1 for the correction", "known_error": "This sort of defect wasn't checked systematically, but donors' levels deeper than 0.1 eV were 0.4 eV from measured ones on average, and anion vacancies' 0.6 eV; formation energies were 0.5 eV off for Schottky and Frenkel pairs, nearly all in halides, and a like calculation of neutral oxygen vacancies was 0.8 eV off; those tests had no larger supercell."}, "notes": ["Charges from 0 to −2 were calculated, in a supercell of 54 atoms whose images lie 9.5 Å apart. There, at one mean-value k-point, away from Γ, VASP relaxed eleven defect structures with PBEsol, and then, with r²SCAN+rVV10, the best at each charge that the defect held. A relaxation stops, often at its first step in the second functional, once it is predicted to gain under 4 meV more in the first or 8 meV in the second, and that gain is counted. One that runs out of steps may have up to 50 meV left. The size correction (after Kumagai and Oba) uses a static permittivity of 5.8 to 14.8 by axis.", "O₂ is taken as no richer than at 1000 K and 1 bar, and all else is at 0 K.", "Only its likeliest places were calculated, so a lower one may have been missed. Only the nearest neighbours are listed, so longer bonds may be left out."], "caution": "Some of these results are doubtful; see the notes after them.", "structure": {"cell": {"a": 3.173, "c": 12.435}, "sites": [["Mo", "2c", "1/3", "2/3", 0.25], ["S", "4f", "1/3", "2/3", 0.6249]], "relaxed_in": "r²SCAN+rVV10", "starting_structure": "a measured one from the Crystallography Open Database"}, "values": {"host_band_gap_eV": 1.47, "stable_charges": [0], "further_charges_may_be_stable": true, "transition_levels": [], "formation_energy_with_fermi_level_at_valence_band_top_eV": {"0": 1.57}, "formation_energy_with_fermi_level_in_mid_gap_eV": 1.57, "growth_for_these_energies": {"favours_the_defect": "most", "chemical_potentials_from_elements_at_0_K_eV": {"O": -1.84}, "in_equilibrium_with": ["elemental S", "solid Mo₂O₄(SO₄) (structure by analogy)"]}}, "ground_state": {"method": "r²SCAN+rVV10", "program": "our DFT code", "energy_above_hull_meV_per_atom": 0, "magnetic_order": "none"}, "notes_on_the_results": {"notes": ["Aligned by the mean electrostatic potential, HSE06's valence-band top lies 0.28 eV below r²SCAN+rVV10's, and its conduction-band bottom 0.18 eV above r²SCAN+rVV10's, whose gap is 1.02 eV with the supercell's settings. Unless it is said below, a deep level stays put while those edges move, so its depth changes by that edge's shift.", "With r²SCAN+rVV10, VASP also relaxed the states that are stable or nearly so in a larger supercell, of 114 atoms whose images lie 13.8 Å apart, and corrected them likewise. That changed their energies by −0.05 eV at 0. The results include those changes, while the structures and any other state's energy are the first cell's. Counting from the valence-band top, the first cell alone gave no level in the gap.", "The defect is neutral at every Fermi level, with no level in the gap.", "At a charge of 0, it has 1 S at 1.47 Å.", "From its element at 0 K, whatever else that would form, it costs 1.84 eV less.", "No run was made at a positive charge, since the search stops where PBEsol shows no level of the defect's own for more holes, so such a state isn't ruled out.", "With the Fermi level at the valence-band top, the formation energy is 5.93 eV at a charge of −2. By these runs that charge is never stable, and in a larger cell the defect may not keep it.", "The functionals r²SCAN+rVV10, HSE06 and DD-RSH-CAM agree that this defect stays neutral, with no donor or acceptor level. Further charges may be stable in each. These results aren't independent: each hybrid starts from r²SCAN+rVV10's structures and spins and tries no other charge, and r²SCAN+rVV10 takes HSE06's band edges.", "Across a series of dopants between the atoms in this crystal, r²SCAN+rVV10 and HSE06 mostly agree on the trend of the levels that both give as values. Among 18 dopants, 64 pairs of those levels have the same charges and lie at least 5% of the gap apart in some functional, and both put 55 of these pairs in the same order. That leaves out any level that one of them doesn't settle, on which they may agree less. On whether a dopant can turn positive, negative, both or neither anywhere in the gap, they agree for 22 of the 23 whose stable charges both give. DD-RSH-CAM has too few of those levels to be compared.", "The remaining notes are on the crystal's structure and ground state.", "At its size, the gap in r²SCAN+rVV10 is typically 20 to 40% too narrow, by our tests, and can be under half the real one."]}, "run_times": {"this_property": ["Our DFT code, r²SCAN single point, 2 runs (6 atoms): 4 s (98 k-points) and 9 s (432 k-points) on 4 vCPUs (Intel Xeon).", "Our DFT code, r²SCAN single point with band energies, 4 runs (6 atoms): from 7 s (98 k-points, bands at 8 k-points) to 11 s (98 k-points, bands at 79 k-points) on 4 vCPUs (Intel Xeon), summing to 34 s.", "Our DFT code, HSE06 single point with band energies (6 atoms, 243 k-points, bands at 4 k-points): 47 s on 16 vCPUs (Intel Xeon).", "Our DFT code, r²SCAN DFPT Γ-point phonons, permittivity and Born charges with their ground state (6 atoms, 243 k-points, further k-points of its own for the field's response): 12 s on 16 vCPUs (Intel Xeon).", "pydefect, finite-size charge corrections, 6 runs: 2 to 3 s each on 4 vCPUs (AMD EPYC), summing to 14 s.", "Its runs, timed or not, include those on the perfect crystal, and any on an element, but not those behind its hull of competing phases."]}}